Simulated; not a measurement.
{"formula": "V2RhIr", "space_group": "Cmmm", "property": "Mössbauer parameters", "of": {"nucleus": "193Ir"}, "method": {"name": "r²SCAN", "program": "dft", "known_error": "These runs use the DFT code's usual PAW data, as the ground state did."}, "notes": ["The hyperfine field rests on the calculated magnetic order, leaves out its orbital and dipolar parts, which can be as large, and isn't given as a value. It has hardly been tested at this nucleus, and may be several times off.", "Spin–orbit coupling is left out, which can move the gradients at and beside Ir. In our tests it moved some heavy elements' by next to nothing, and Bi's in Bi₂Se₃ by over half.", "The gradients are those of the magnetic state, whose order, uneven filling of the orbitals or slight distortion can give a site a gradient or an asymmetry that the structure's symmetry forbids.", "Where the asymmetry is near 1, the signs and Vzz's axis say little.", "A range runs over a site's atoms, which the magnetic state makes differ.", "The remaining notes are on the crystal's structure and ground state.", "r²SCAN can give a metal moments that are too large, or that the real one lacks, and can choose the wrong order."], "caution": "The crystal's structure or ground state is in some doubt; see the notes after the results.", "values": {"sites": {"Ir": {"isomer_shift_mm_per_s": {"from": 1.48, "to": 1.53}, "quadrupole_splitting_mm_per_s": 1.42, "Vzz_1e21_V_per_m2": 8.15, "asymmetry": {"from": 0.9, "to": 0.94}, "Vzz_axis": "along b", "contact_hyperfine_field_T": null}}}, "structure": {"cell": {"a": 5.486, "b": 7.226, "c": 2.746}, "sites": [["V", "4e", 0.25, 0.25, 0], ["Rh", "2c", 0.5, 0, 0.5], ["Ir", "2d", 0, 0, 0.5]], "relaxed_in": "r²SCAN", "starting_structure": "a calculated one from the Alexandria database"}, "ground_state": {"method": "r²SCAN", "program": "dft", "energy_above_hull_meV_per_atom": 39, "magnetic_order": "antiferromagnetic"}, "notes_on_the_results": {"notes": ["The parameters are for atoms at rest. Velocities are for the γ ray of 73 keV. The splitting has the sign of eQVzz, for the ground level's tabulated quadrupole moment Q of +751 mb (Stone, IAEA, INDC(NDS)-0833, 2021).", "At Ir the calculation gives a contact hyperfine field of size 0.0 to 31.9 T.", "By Löwdin's projections in the DFT code, Ir's d orbitals hold 7.94 electrons, and dxy + dx²−y² − (dxz + dyz)/2 − dz² is 0.00, with z along the axis of Vzz. These counts move charge from anions to cations, so they compare only between sites with like neighbours, and to about 0.03 electron. A positive imbalance makes Vzz more positive, but uneven p orbitals, which aren't counted, often outweigh it.", "The isomer shift is against Ir metal, from the density at the nucleus by a straight line that is fitted to the measured shifts of 7 sites. So few sites make the known error itself unsure, and five of them are complex ions, which we calculated in salts of our own choice.", "The remaining notes are on the crystal's structure and ground state.", "In its magnetic order, a distortion shifts atoms by up to 0.01 Å, which is averaged out in the structure that is given."]}, "run_times": {"this_property": ["r²SCAN single point with electric field gradients (16 atoms, 864 k-points, spin-polarised): 2.3 min on 16 vCPUs (Intel Xeon).", "r²SCAN single point with electric field gradients on a coarser k-mesh as a check (16 atoms, 432 k-points, spin-polarised): 1.8 min on 16 vCPUs (Intel Xeon).", "r²SCAN single point (16 atoms, 936 k-points, spin-polarised): 2.8 min on 16 vCPUs (Intel Xeon).", "Together these used 1.8 vCPU-hours."]}}